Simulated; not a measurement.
{"formula": "Tl2SiS3", "space_group": "C2/m", "property": "effective masses", "method": {"name": "r²SCAN+rVV10 without spin–orbit coupling or phonons, as the bare bands' conductivity masses, averaged over each edge's carriers at 300 K", "program": "The DFT code and BoltzTraP2 26.3.1", "known_error": "In our tests against HSE06 with spin–orbit coupling, r²SCAN's mean masses were 8% off for the electrons of 12 semiconductors and 13% off for the holes of nine, which were mostly too light."}, "notes": ["A carrier's mass is the harmonic mean over directions.", "The distance to the next band is the least at one k-point, among the states within 0.1 eV of the edge.", "Spin–orbit coupling on its heavy atoms can change the masses markedly.", "Coordinates of k are in the reciprocal axes of the conventional cell.", "The remaining notes are on the crystal's structure and ground state.", "The gap in r²SCAN+rVV10 is typically 20 to 30% too narrow, by our tests.", "With spin–orbit coupling a gap in r²SCAN+rVV10 is usually too narrow, so it needn't be nearer the real one than the gap without."], "caution": "The crystal's structure or ground state is in some doubt; see the notes after the results.", "values": {"electron_mass_mₑ": 0.55, "electron_masses_by_direction_mₑ": {"at 4° from c": 0.48, "at 4° from the normal to the bc plane": 0.53, "along b": 0.69}, "electron_density_of_states_mass_mₑ": 1.5, "effective_density_of_conduction_states_at_300_K_per_cm3": 4.5e+19, "conduction_bottom_at": "near k = (0, 0.58, 0)", "distance_to_the_next_conduction_band_eV": 0.46, "hole_mass_mₑ": 0.73, "hole_masses_by_direction_mₑ": {"along b": 0.37, "at 10° from c": 1.1, "at 10° from the normal to the bc plane": 2.2}, "hole_density_of_states_mass_mₑ": 1.5, "effective_density_of_valence_states_at_300_K_per_cm3": 4.7e+19, "valence_top_at": "near k = (0, 0.52, 0)", "distance_to_the_next_valence_band_eV": 0.03}, "structure": {"cell": {"a": 12.248, "b": 6.602, "c": 9.065, "beta": 121.58}, "sites": [["Tl", "4i", 0.1075, 0, 0.3925], ["Tl", "4i", 0.2999, 0, 0.1755], ["Si", "4i", 0.3891, 0, 0.8236], ["S", "4g", 0, 0.2553, 0], ["S", "4i", 0.201, 0, 0.7711], ["S", "4i", 0.4031, 0, 0.6039]], "relaxed_in": "r²SCAN+rVV10", "starting_structure": "a calculated one from the Open Quantum Materials Database"}, "ground_state": {"method": "r²SCAN+rVV10", "program": "dft", "energy_above_hull_meV_per_atom": 5, "magnetic_order": "none"}, "notes_on_the_results": {"notes": ["The remaining notes are on the crystal's structure and ground state.", "The crystal lies 5 meV per atom above another structure of this formula, one from the Materials Project in space group P-1."]}, "run_times": {"this_property": ["r²SCAN+rVV10 single point with band energies, 6 runs (12 atoms, 36 k-points): from 6 s (bands at 57 k-points) to 18 s (bands at 320 k-points) on 16 vCPUs (Intel Xeon), summing to 85 s.", "r²SCAN+rVV10 single point with band energies (12 atoms, 36 k-points, bands at 2 k-points): 13 s on 4 vCPUs (Intel Xeon).", "BoltzTraP2, band interpolation and Boltzmann transport (12 atoms, 5 bands, 668 irreducible k-points): 23 s on 4 vCPUs (AMD EPYC).", "Together these used 25 vCPU-minutes."]}}